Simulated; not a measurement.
{"formula": "TiRuSi", "space_group": "Pnma", "property": "surface energy and work function", "of": {"face": "(0 0 1)", "termination": "Ti, with Si at 0.51 Å beneath it as cut"}, "method": {"name": "r²SCAN on a slab", "program": "dft", "known_error": "In our r²SCAN tests, work functions were 0.2 eV too low on average and up to 0.7 (37 faces of 16 crystals), and five elements' mean surface energies within 21% of measurement; compounds' are untested."}, "notes": ["The surface stress is rough: in our test on one face of a metal, it went from 0.8 to 1.9 N/m with the mesh and the thickness.", "The cut breaks 24.7 Ti–Ru (2.76 to 2.87 Å), 16.4 Ti–Si (2.73 Å), 8.2 Ru–Si (2.41 Å) and 8.2 Ti–Ti (3.17 Å) bonds per nm², for the two new faces together.", "The slab is bare and stoichiometric. A learned potential (PET-OMat) chose its cut and starting positions, from which r²SCAN relaxed it. A reconstruction may have been missed, and no other thickness was tried.", "The remaining notes are on the crystal's structure and ground state.", "The crystal lies 55 meV per atom above another structure of this formula, a measured one (COD 1523929) in space group Ima2.", "A real form can lie above another if it is made at high pressure or temperature. DFT can also misrank two forms, as r²SCAN puts rutile above anatase, and hcp Co above bcc."], "structure": {"cell": {"a": 6.122, "b": 3.973, "c": 7.114}, "sites": [["Ti", "4c", 0.0086, 0.25, 0.1922], ["Ru", "4c", 0.163, 0.25, 0.5559], ["Si", "4c", 0.2775, 0.25, 0.8796]], "relaxed_in": "r²SCAN", "starting_structure": "a calculated one from the Materials Project", "slab": {"atoms": 24, "thickness_A": 14.2, "surface_cell": {"a": 3.97, "b": 6.12, "gamma": 90.0}}}, "values": {"surface_energy_J_per_m2": 2.61, "work_function_eV": 3.5, "tensile_surface_stress_averaged_over_directions_N_per_m": 1.2, "outer_atoms_move_out_from_slab_middle_A": {"Ti": -0.3}}, "ground_state": {"method": "r²SCAN", "program": "dft", "energy_above_hull_meV_per_atom": 55, "magnetic_order": "none"}, "run_times": {"this_property": ["The learned potential PET-OMat, first guess at the structure, which DFT may not use (12 atoms): 8 s on 4 vCPUs (AMD EPYC).", "The learned potential PET-OMat, screening and relaxations of candidate slabs, 3 runs (at most 112 atoms): from 45 s (1 face) to 3.4 min (13 faces) on 16 vCPUs (AMD EPYC), summing to 5.1 min.", "r²SCAN relaxation in a fixed cell, 3 runs (cell with vacuum): from 35 s (24 atoms, 60 k-points, 5 steps) to 51 s (36 atoms, 40 k-points, 6 steps) on 16 vCPUs (AMD EPYC), summing to 2.0 min.", "r²SCAN single point, 6 runs: from 17 s (12 atoms, 1,260 k-points) to 39 s (36 atoms, 84 k-points, cell with vacuum) on 16 vCPUs (AMD EPYC), summing to 2.5 min.", "Together these used 2.6 vCPU-hours.", "These runs were for 3 cuts of its faces together."]}}